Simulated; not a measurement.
{"formula": "Ca2ScWO6", "space_group": "P2_1/c", "property": "refractive index and optical absorption", "method": {"name": "r²SCAN+U by independent particles, moved to HSE06's gap, without excitons, local fields, phonons or spin–orbit coupling", "program": "dft", "known_error": "We have no test on magnets, and in our tests on 54 other crystals with direct gaps over 1.2 eV, it missed the refractive index measured below the gap by 3% on average."}, "notes": ["Those differ slightly, which adds to the error of any difference between the runs, and can by itself fail a check.", "In a magnet one shift for all transitions is crude, and those within an ion's own shell, which colour many such crystals, are missing. If p, d or f levels of W form a band edge, spin–orbit coupling mixes them, which can brighten a weak or forbidden transition, though not one that parity forbids.", "Spin–orbit coupling, which is left out, may change the gap and this spectrum.", "The onsets share the error of HSE06's gap. In our one test on a magnet of a 4d or 5d metal HSE06's gap was about 2 eV wider than the measured one, and in 44 magnetic insulators of 3d metals it missed by 0.7 eV on average.", "Coordinates of k are in the reciprocal axes of the conventional cell.", "The remaining notes are on the crystal's structure and ground state.", "The gap in r²SCAN+U may be too narrow, but a U on Mo or W can also open a gap in a crystal that is really a metal.", "The magnetic orders were compared without spin–orbit coupling, which is strong on W, and can change which is lowest.", "r²SCAN+U can choose the wrong magnetic order, or give one to a crystal that really has none.", "A U can give moments to a compound with one d electron that really has none, as it does the metal SrVO₃, and VO₂, whose ions really pair."], "caution": "Some of these results are doubtful; see the notes after them.", "structure": {"cell": {"a": 5.461, "b": 5.633, "c": 9.631, "beta": 125.2}, "sites": [["Ca", "4e", 0.2435, 0.0533, 0.752], ["Sc", "2a", 0, 0, 0], ["W", "2d", 0.5, 0, 0.5], ["O", "4e", 0.1674, 0.1874, 0.4554], ["O", "4e", 0.2552, 0.7044, 0.4486], ["O", "4e", 0.3504, 0.0324, 0.2556]], "relaxed_in": "r²SCAN+U (U = 3 eV on W)", "starting_structure": "a calculated one from the Alexandria database"}, "values": {"refractive_index_at_long_wavelengths": 2.22, "electronic_permittivity": 4.91, "refractive_index_at_589_nm": 1.86, "refractive_index_at_589_nm_by_polarisation": {"perpendicular to the ab plane": 1.66, "along b": 1.92, "along a": 1.98}, "birefringence_at_long_wavelengths": 0.045, "birefringence_at_589_nm": 0.315, "abbe_number": null, "onset_of_direct_absorption_at_1_per_μm_eV": 1.64, "onset_above_band_gap_eV": 0.64, "onset_of_direct_absorption_at_10_per_μm_eV": 1.8, "direct_absorption_at_589_nm_per_μm": 1.8, "efficiency_of_an_ideal_solar_cell_0.5_μm_thick_by_direct_absorption_percent": 9.8}, "ground_state": {"method": "r²SCAN+U", "program": "dft", "energy_above_hull_meV_per_atom": 18, "magnetic_order": "ferromagnetic", "kind_of_order_is_decided_in_this_method": false}, "notes_on_the_results": {"notes": ["Every transition is moved down by 0.02 eV, which makes the least direct gap 1.19 eV, as in HSE06. The band gap in HSE06 is 0.99 eV, and without phonons nothing is absorbed between the two.", "The transition across r²SCAN+U's least direct gap, at a point near k = (0.03, 0, 0.41), is forbidden or nearly so: its Kane energy 2|p|²/m is under 0.01 eV. The first transition at that point whose mean Kane energy is 1 eV or more lies 2.84 eV higher.", "Direct absorption that is under 1 per μm, but can still matter in a thick piece, begins at the least direct gap of 1.19 eV.", "The polarisations' onsets lie close together: their spread, from where one reaches 1 per μm to where all do, is 0.02 eV.", "Up to 8 eV, the mean ε₂, smoothed, has peaks of 2.8 at 1.9 eV, 1.0 at 3.7 eV, 4.7 at 5.1 eV and 5.1 at 6.6 eV.", "Light of 589 nm lies above the direct gap, so the index there is the real part of a complex one, which we haven't tested and which can change fast with the wavelength. The mean index rises by 0.1298 from 656 to 486 nm, for an Abbe number of 6.7, which doesn't count, since the crystal absorbs at or near those wavelengths.", "Sunlight (AM1.5G) offers 48.5 mA/cm² above the band gap of 0.99 eV, of which a film 500 nm thick on a mirror, with no reflection at its front, absorbs 15.8 by direct transitions. With only the radiative loss of a perfect absorber with that gap, a film's efficiency would be 9.8%.", "HSE06 can hold up moments and open a false gap in a compound of a 4d or 5d metal that is really a metal, as many ruthenates and molybdates are.", "The remaining notes are on the crystal's structure and ground state.", "The lowest calculated mixture of competing phases rests on the fitted energy of W, with which that metal's compounds are usually off by 0.1 eV for each of its atoms, and seldom by over 0.3. Alloys and other metal-rich compounds of W are left out in r²SCAN+U, and one of them might lower the mixture.", "The magnetic order is undecided, since the lowest states are too close to rank with confidence.", "The gap depends on the order: in r²SCAN+U and on the same k-points, another state, with opposed spins and no net moment, has a gap that is 0.32 eV wider."]}, "run_times": {"this_property": ["HSE06 single point with band energies (20 atoms, 36 k-points, bands at 6 k-points, spin-polarised): 85 s on 16 vCPUs (AMD EPYC).", "PBEsol+U single point, 2 runs (20 atoms, 12 k-points, spin-polarised): 10 to 12 s each on 4 vCPUs (AMD EPYC).", "PBEsol+U search for the lowest filling of the orbitals (20 atoms, 12 k-points, spin-polarised, light settings): 1.7 min on 4 vCPUs (AMD EPYC).", "HSE06 single point with band energies (20 atoms, 36 k-points, bands at 6 k-points, spin-polarised): 5.0 min on 16 vCPUs (AMD EPYC).", "r²SCAN+U single point with independent-particle optics, 2 runs (20 atoms, 160 k-points, spin-polarised): 72 s (1 k-point for the optics, 66 empty bands) and 18 min (95 empty bands) on 16 vCPUs (AMD EPYC).", "Together these used 6.9 vCPU-hours."]}}